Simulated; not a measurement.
{"formula": "PtO2", "space_group": "P6_3mc", "property": "point defect", "of": {"defect": "F on O's site", "site": ["O", "2a", 0, 0, 0.1133]}, "method": {"name": "HSE06 supercell at one k-point, with the atoms held where r²SCAN+rVV10 left them after a search in PBEsol, and corrected for its size, with a higher spin's energy counted from its closed shell's by a second code", "program": "VASP 6.6.1, with our DFT code for the band gap and the permittivities, our DFT code for the energy of a higher spin against its closed shell, and pydefect 0.10.1 for the correction", "known_error": "Twenty donors' levels were 0.13 eV from measured ones on average, but the eight deeper than 0.1 eV were 0.3 off and the worst 1.2. None of those checks against measurement had a state whose energy was counted from its closed shell's by a second code, as one is here."}, "notes": ["Charges from +1 to −1 were calculated, in a supercell of 72 atoms whose images lie 10.3 Å apart. There, at one mean-value k-point, away from Γ, VASP relaxed 13 defect structures with PBEsol, and then, with r²SCAN+rVV10, the best at each charge that the defect held. A relaxation stops, often at its first step in the second functional, once it is predicted to gain under 4 meV more in the first or 8 meV in the second, and that gain is counted. One that runs out of steps may have up to 50 meV left. The size correction (after Kumagai and Oba) uses a static permittivity of 3.7 to 12.9 by axis. Of two sites it is on the one that is lowest at a charge of +1, by 0.03 eV in PBEsol. Its other charges were started only there, and on another site its levels may differ.", "In such a compound of Pt, HSE06's gap may be too wide as well as too narrow, and the levels' depths err with it.", "The remaining notes are on the crystal's structure and ground state.", "In our tests on compounds of Rh, Ir, Pd, Pt or Au with oxygen or a halogen, the gap in r²SCAN+rVV10 was typically 30 to 50% narrower than HSE06's, which may itself be too wide."], "structure": {"cell": {"a": 3.118, "c": 8.246}, "sites": [["Pt", "2b", "1/3", "2/3", 0], ["O", "2a", 0, 0, 0.1133], ["O", "2b", "1/3", "2/3", 0.387]], "relaxed_in": "r²SCAN+rVV10", "starting_structure": "a calculated one from the Materials Project"}, "values": {"host_band_gap_eV": 3.04, "stable_charges": [1, 0, -1], "transition_levels": [{"charges": "+1/0", "above_valence_band_eV": 1.37, "below_conduction_band_eV": 1.67}, {"charges": "0/-1", "above_valence_band_eV": 2.35, "below_conduction_band_eV": 0.7}]}, "ground_state": {"method": "r²SCAN+rVV10", "program": "our DFT code", "energy_above_hull_meV_per_atom": 73, "magnetic_order": "none"}, "notes_on_the_results": {"notes": ["VASP then ran HSE06 on three of the defect's structures and on the perfect cell, with the atoms held. Those are the states that were stable in r²SCAN or might become so, and the hybrid hasn't tested any other charge. The valence-band top is the perfect cell's highest level, moved by r²SCAN's step from its k-point to the true top, and the gap of 3.0 eV is HSE06's by our DFT code. These values leave out spin–orbit coupling, which widens the ground state's gap by 0.02 eV.", "As the Fermi level rises through the gap, the defect's charge goes from +1 to 0, then −1. (+1/0) lies 1.37 eV above the valence-band top and 1.67 eV below the conduction-band bottom. (0/−1) lies 2.35 eV above the valence-band top and 0.70 eV below the conduction-band bottom.", "Counting from the valence-band top, the study from r²SCAN+rVV10's energies, in the same gap, has (+1/0) at 1.50 eV; (0/−1) at 2.56 eV.", "At a charge of +1, it has 3 Pt at 2.13 Å, where O had 3 Pt at 2.03 Å. At a charge of 0, with one unpaired electron and 88% of the atoms' spin on one Pt and one O, it has 3 Pt at 2.09 to 2.44 Å, where O had 3 Pt at 2.03 Å, and lies 0.4 Å off the site. At a charge of −1, with two unpaired electrons and 62% of the atoms' spin on two Pt, it has 3 Pt at 2.01 to 2.41 Å and 1 O at 2.44 Å, where O had 3 Pt at 2.03 Å, and lies 0.5 Å off the site.", "Where a closed shell's last filled and first empty orbitals lay close in energy and were at least partly localised, our DFT code relaxed it in r²SCAN+rVV10 both without spin and as a triplet. For the charge of −1, where they lay 0.61 eV apart, the triplet was then relaxed in VASP too, and there it lies 0.39 eV higher than the closed shell once the spread carriers have moved with the band edges (0.13 eV lower before). So the spin at −1 is unsure in r²SCAN+rVV10. Our DFT code then ran HSE06 on both spins, each held at its own structure in r²SCAN+rVV10. The higher spin's energy is VASP's for the closed shell plus our DFT code's difference, and its atoms' spins are our DFT code's, by Hirshfeld's partition. In HSE06 the triplet at −1 is 0.61 eV lower than the closed shell, and takes its place. At the closed shell's structure instead, the triplet lies 0.33 eV lower than the closed shell. No state with opposed spins and no net moment was sought.", "Each charge's spin was chosen at a k-point that splits degenerate levels, and in PBEsol unless another came close there or a triplet was run as above, so a higher one may be the true one. Only the nearest neighbours are listed, so longer bonds may be left out.", "The remaining notes are on the crystal's structure and ground state.", "The crystal lies 73 meV per atom above another structure of this formula, a measured one (COD 1530633) in space group Pnnm."]}, "run_times": {"this_property": ["Our DFT code, r²SCAN single point, 2 runs (6 atoms): 5 s (192 k-points) and 7 s (720 k-points) on 4 vCPUs (AMD EPYC).", "Our DFT code, r²SCAN single point with band energies, 3 runs (6 atoms, 192 k-points): from 6 s (bands at 30 k-points) to 8 s (bands at 89 k-points) on 4 vCPUs (AMD EPYC), summing to 20 s.", "Our DFT code, HSE06 single point with band energies (6 atoms, 192 k-points, bands at 5 k-points): 35 s on 16 vCPUs (Intel Xeon).", "Our DFT code, r²SCAN single point with band energies (6 atoms, 324 k-points, bands at 4 k-points): 9 s on 4 vCPUs (Intel Xeon).", "Our DFT code, r²SCAN DFPT Γ-point phonons, permittivity and Born charges with their ground state (6 atoms, 324 k-points, further k-points of its own for the field's response): 71 s on 4 vCPUs (Intel Xeon).", "pydefect, finite-size charge corrections, 18 runs: 2 to 3 s each on 4 vCPUs, summing to 44 s.", "Our DFT code, r²SCAN+rVV10 relaxation of a supercell's atoms, to compare its spins, 2 runs (72 atoms, 1 k-point): 3.9 min (5 steps) and 11 min (spin-polarised, 6 steps) on 4 vCPUs (Intel Xeon).", "Our DFT code, HSE06 single point of a supercell, to compare its spins, 3 runs (72 atoms, 1 k-point): from 2.5 min to 12 min (spin-polarised) on 4 vCPUs (Intel Xeon), summing to 18 min.", "Its runs, timed or not, include those on the perfect crystal, and the semilocal search for the defect's structures."]}}